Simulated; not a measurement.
{"property": "binding of a point defect to a dislocation", "host": "Ge", "host_structure": "diamond-cubic", "dislocation": "30° Shockley partial", "burgers_vector": "1/6⟨112⟩, 2.32 Å long", "line": "⟨110⟩", "glide_plane": "{111}", "form": "glide set, with its core atoms paired along the line", "defect": "interstitial Ge", "series": ["Interstitials at the 30° Shockley partial in Ge, by defect", "Interstitial Ge at the dislocations of Ge, by dislocation", "Interstitial Ge at the 30° Shockley partial in diamond-cubic elements, by host"], "definition": "The defect's energy in the perfect crystal less that at its best place found at the core, each over the same cell without it, so that a positive value means attraction. The defect is defined by the atoms added and removed, and may take any shape. The main value has the Fermi level at the middle of each method's own gap, and on each side the charge that HSE06 makes stable there, among those found. The cores' own bands keep their filling.", "cell": "A periodic cell of 576 atoms, 16.1 Å long along the line, has two straight dislocations of opposite sign, joined by a ribbon of intrinsic stacking fault. Each lies 19 Å from the nearest other, and the cell was strained to cancel its mean stress, except along the line. One dislocation takes the defect.", "method": "Plane-wave PAW DFT in our DFT code, at 0 K, with no vibrations or spin–orbit coupling. Every run has a cutoff of 330 eV (the middle of its fade, and below the program's default for many elements), with our DFT code's larger frozen core for Ge, and Gaussian smearing of 0.01 eV. r²SCAN relaxed the structures, at its own lattice. The values in HSE06 and a dielectric-dependent r²SCAN hybrid (5.6% exact exchange, which is 1/ε∞ in r²SCAN) are single points on those. Each supercell's energy follows our DFT code's search for lower electronic states, magnetic ones included. The reference is a perfect supercell of 576 atoms with the same length along the line. Forces are under 0.02 eV/Å, at the k-point (¼, ¼, ¼). Charged cells have Kumagai and Oba's correction, with r²SCAN's static permittivity (a mean of 17.7), and the two cells are aligned by the potential at the atoms farthest from the cores. A charge counts only where our own test finds its carriers bound to the defect, and not spread through the cell or along a core. A carrier that only a hybrid's own relaxation would trap is missed.", "search": "At the core the learned potential PET-MAD made 96 relaxations, from unlike hollows and other places and from random leaps. At each charge of the main search another learned potential relaxed 76 starts. DFT relaxed 13 structures: the lowest of those, and at other charges its own lowest. The perfect crystal was searched likewise, with 5 in DFT.", "known_errors": "This kind of calculation missed its small check against measurements. In Si, r²SCAN binds neutral O 44% and neutral B 90% more strongly than measured, and neutral Au 53% more weakly, though measurements average over sites. A weaker check of sites, mostly against images of nitride alloys, passed with 9 of 10: in eight cases in GaN, AlN and diamond (four from one experiment) r²SCAN puts the solute on the observed side of the core, as its size alone would, and in GaN it picks the dislocation that gathers more Al, but not the one that gathers more Mg. Binding energies in other hosts, and the charge levels, are unchecked. In 15 repeats, a cell with 1.8 times the atoms changed r²SCAN's binding by 0.025 eV (3%) on average, and by up to 0.08 eV (20%) for a charged dopant in GaAs. In 5, a longer line changed it by 0.016 eV (1%) on average. In 29 random cases, two searches from different seeds, one twice as wide and neither with exchanges of atoms, gave main values within 0.05 eV in 25. For a vacancy and an interstitial in SiC they differed by 0.6 and 0.7 eV (19 and 66%). In 6 cases the energy at some charge differed by over 0.1 eV, so the other charges and the levels are less sure. On 67 bindings in 14 semiconductors, r²SCAN in VASP differed by 0.024 eV (2%) on average, and at most by 0.18 eV (43%), for Cu in InP. That leaves out five in which VASP ended in another spin state, and those in which it gave no value. In 58 tests of r²SCAN, PBEsol and RPBE on small cells, these settings gave forces within 0.5% of those at 600 eV with the default cores.", "doubts": ["Some of these results are doubtful; see the notes after them."], "charge": {"at_the_core": 0, "in_the_perfect_crystal": 0}, "binding_energy_eV": {"r²SCAN": 1.69, "HSE06": 1.63, "dielectric-dependent r²SCAN hybrid": 1.7}, "agreement": "All find attraction. They span 0.07 eV, or 4% of their mean size.", "by_charge": {"+2": {"r²SCAN at the core": "leaves holes in a band", "r²SCAN in the perfect crystal": "a central Ge with 10 Ge at 2.60–2.93 Å, 0.0 μB"}, "+1": {"r²SCAN at the core": "a central Ge with 5 Ge at 2.65–2.86 Å, 1.0 μB, but not stable while the clean core is neutral, so the core itself may hold these carriers", "r²SCAN in the perfect crystal": "not calculated"}, "0": {"r²SCAN at the core": "5 Ge at 0.85–2.70 Å from the defect's middle, 0.0 μB", "r²SCAN in the perfect crystal": "4 Ge at 1.25–2.30 Å from the defect's middle, 0.0 μB", "binding_eV": {"r²SCAN": 1.69, "HSE06": 1.63}}, "−1": {"r²SCAN at the core": "leaves electrons in a band", "r²SCAN in the perfect crystal": "not calculated"}, "−2": {"r²SCAN at the core": "leaves electrons in a band", "r²SCAN in the perfect crystal": "not calculated"}}, "charge_levels": {"about": "Transitions between the charges that count, in eV above the perfect crystal's valence edge, so with no shallow, hydrogen-like ones. HSE06 has only the charges that r²SCAN makes stable, or nearly so, in or near its gap, at the core or in the crystal. The core's are given only within the window in which the clean core stays neutral, as judged by the clean array's bands and by opening a bond to trap two carriers.", "r²SCAN": {"crystal's_gap": 0.34, "in_the_perfect_crystal": {"+2/0": 0.17}, "window": [0.09, 0.23], "at_the_core": "none found", "binding_eV_with_the_Fermi_level_at_the_window's_ends": [1.54, 1.69]}, "HSE06": {"crystal's_gap": 0.77, "in_the_perfect_crystal": {"+2/0": 0.34}, "window": [0.11, 0.61], "at_the_core": "none found", "binding_eV_with_the_Fermi_level_at_the_window's_ends": [1.17, 1.63]}}, "by_place": {"about": "r²SCAN's binding at each unlike place that it relaxed, with the charge 0 there and in the perfect crystal.", "columns": ["x from the core's middle (Å)", "y", "the clean site's volume (% over the crystal's)", "nearest atoms", "binding (eV)"], "rows": [[0.0, 0.6, 2.2, "5 Ge at 0.85–2.70 Å from the defect's middle", 1.69], [-0.6, -1.5, 4.4, "a central Ge with 3 Ge at 2.38–2.84 Å", 1.64], [-0.1, 0.9, 2.0, "a central Ge with 3 Ge at 2.39–2.71 Å", 1.54], [0.9, 0.8, 2.6, "a central Ge with 5 Ge at 2.47–3.07 Å", 1.5]]}, "structures_in_r²SCAN": {"about": "Of the main states. Atoms are given in Å from the middle of the defect, with z along the line, and at the core y normal to {111}. The crystal's nearest neighbours are 2.46 Å apart. An interstitial's clean site is the six nearest atoms of the clean cell.", "clean_core": {"period_ang": 8.03, "in_8.03_ang_of_line": {"rings_of_3_4_5_or_7_atoms": {"5": 3}, "atoms_without_their_four_usual_neighbours": {}}, "shortest_and_longest_bonds_ang": {"Ge–Ge": [2.41, 2.57]}, "least_and_greatest_bond_angle_deg": [90, 126]}, "at_the_core": {"ang_from_the_core's_middle": 0.6, "side": "the extra half-plane's (compressed)", "clean_site's_Voronoi_volume_percent_over_the_crystal's": 2.2, "electron's_potential_energy_at_the_clean_site_over_the_far_atoms'_eV": 0.05, "nearest_atoms": "5 Ge at 0.85–2.70 Å from the defect's middle", "host_atoms_that_moved_over_0.3_bonds": 1, "moment_added_to_the_cell_muB": 0.0, "atoms": ["Ge -0.08 0.40 -0.74", "Ge 0.18 -0.87 1.61", "Ge 2.15 -0.66 -0.17", "Ge -2.14 -0.65 0.53", "Ge 0.06 2.69 0.17", "Ge -3.18 0.25 -1.59", "Ge 1.88 -3.10 -0.58", "Ge -1.76 -3.10 0.98", "Ge 0.08 0.37 3.77", "Ge 3.38 0.17 1.88", "Ge -0.50 -3.83 -0.97", "Ge 3.35 0.21 -2.17", "Ge -1.93 -0.60 -3.55", "Ge -1.04 3.59 -1.80", "Ge -3.23 0.18 2.60", "Ge 2.36 3.51 0.01", "Ge -1.07 3.54 2.20"]}, "in_the_perfect_crystal": {"nearest_atoms": "4 Ge at 1.25–2.30 Å from the defect's middle", "host_atoms_that_moved_over_0.3_bonds": 1, "moment_added_to_the_cell_muB": 0.0, "relaxation_volume_from_the_cell's_pressure_ang3": 23.7, "atoms": ["Ge -0.72 -1.02 0.00", "Ge 0.76 1.08 0.00", "Ge 0.64 -0.40 -2.17", "Ge 0.64 -0.40 2.17", "Ge -3.07 -0.37 0.00", "Ge -0.62 3.09 0.00", "Ge 0.53 -2.87 -2.03", "Ge 0.53 -2.87 2.03", "Ge 2.93 0.53 -2.03", "Ge 2.93 0.53 2.03", "Ge 1.71 -3.63 0.00", "Ge 4.04 -0.34 0.00", "Ge -0.65 0.51 4.05", "Ge -0.65 0.52 -4.05", "Ge -3.09 -2.86 0.00", "Ge 1.71 3.93 0.00"]}}, "notes_on_the_results": {"doubts": ["Our DFT code warned of gap_may_close in HSE06 and the dielectric-dependent r²SCAN hybrid."]}, "run_times": ["r²SCAN relaxation of the host alone in the dipole's cell, with a search for lower electronic states, in our DFT code (576 atoms): 397 s on 32 vCPUs (AMD EPYC).", "a search of a defect's sites and shapes, with the learned potential PET-MAD, 2 runs (576 atoms): 459 to 610 s each on 16 vCPUs (AMD EPYC).", "r²SCAN relaxation of the defect in the dipole's cell, with a search for lower electronic states, in our DFT code, 7 runs (577 atoms): 507 to 3,894 s each on 32 vCPUs (AMD EPYC, Intel Xeon).", "relaxations with a learned potential, and not DFT, 8 runs (577 atoms): 4 to 26 s each on one shared H100.", "r²SCAN relaxation of the defect in the dipole's cell, with a search for lower electronic states, in our DFT code, 6 runs (577 atoms): 34 to 120 s each on one H100.", "HSE06 single point of the defect in the dipole's cell, with a search for lower electronic states, in our DFT code, 2 runs (577 atoms): 51 to 59 s each on one H100.", "HSE06 single point of the host alone in the dipole's cell, with a search for lower electronic states, in our DFT code (576 atoms): 48 s on one H200.", "r²SCAN relaxation of carriers that the clean core traps, in the dipole's cell, with a search for lower electronic states, in our DFT code, 2 runs (576 atoms): 408 to 462 s each on 32 vCPUs (AMD EPYC).", "dielectric-dependent r²SCAN hybrid single point of the defect in the dipole's cell, with a search for lower electronic states, in our DFT code (577 atoms): 66 s on one H100.", "dielectric-dependent r²SCAN hybrid single point of the host alone in the dipole's cell, with a search for lower electronic states, in our DFT code (576 atoms): 66 s on one H200.", "r²SCAN relaxation of the host alone in the perfect supercell, with a search for lower electronic states, in our DFT code (576 atoms): 359 s on 32 vCPUs (AMD EPYC).", "r²SCAN relaxation of the defect in the perfect supercell, with a search for lower electronic states, in our DFT code, 5 runs (577 atoms): 499 to 752 s each on 32 vCPUs (AMD EPYC, Intel Xeon).", "HSE06 single point of the defect in the perfect supercell, with a search for lower electronic states, in our DFT code (577 atoms): 49 s on one H200.", "HSE06 single point of the host alone in the perfect supercell, with a search for lower electronic states, in our DFT code (576 atoms): 46 s on one H200.", "HSE06 single point of the defect in the perfect supercell, with a search for lower electronic states, in our DFT code (577 atoms): 48 s on one H100.", "dielectric-dependent r²SCAN hybrid single point of the defect in the perfect supercell, with a search for lower electronic states, in our DFT code (577 atoms): 61 s on one H100.", "dielectric-dependent r²SCAN hybrid single point of the host alone in the perfect supercell, with a search for lower electronic states, in our DFT code (576 atoms): 62 s on one H200."]}